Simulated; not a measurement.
{"formula": "La3NiAu", "space_group": "C2/m", "property": "magnetic moments under pressure", "method": {"name": "r²SCAN, from cells of slightly less and more volume with the shape and atoms relaxed, at 0 K", "program": "dft", "known_error": "In our tests of r²SCAN on three strongly magnetic metals, the net moment's fall with pressure was within 12% of the measured one in two of them, but three times too small in YFe₂, and in 29 crystals whose d ln m/d ln V was 1 or more, another meta-GGA found no magnetic order in half, and typically differed by a factor of two in the rest."}, "notes": ["The values leave out spin–orbit coupling."], "caution": "The crystal's structure or ground state is in some doubt; see the notes after the results.", "structure": {"cell": {"a": 16.359, "b": 4.023, "c": 8.595, "beta": 94.76}, "sites": [["La", "4i", 0.0497, 0, 0.3115], ["La", "4i", 0.2395, 0, 0.7019], ["La", "4i", 0.3924, 0, 0.0366], ["Ni", "4i", 0.213, 0, 0.0698], ["Au", "4i", 0.4033, 0, 0.4199]], "relaxed_in": "r²SCAN", "starting_structure": "a calculated one from the Alexandria database"}, "values": {"log_moment_slope_with_log_volume": null, "hydrostatic_bulk_modulus_GPa": null}, "ground_state": {"method": "r²SCAN", "program": "dft", "energy_above_hull_meV_per_atom": 17, "magnetic_order": "ferromagnetic", "kind_of_order_is_decided_in_this_method": false}, "notes_on_the_results": {"notes": ["Under pressure the cell has a strain that costs next to nothing, so no slope is given.", "The remaining notes are on the crystal's structure and ground state.", "The magnetic order is undecided, since a rougher run with opposed spins, which are slight within the atomic spheres, ended near or below parallel spins and wasn't followed up. DFT often gives a metal weak moments that the real one lacks, so this one's may not be real."]}, "run_times": {"this_property": ["r²SCAN relaxation in a fixed cell, 5 runs (10 atoms, 360 k-points, spin-polarised): from 2.3 min to 5.6 min (both of those: 5 steps) on 16 vCPUs, summing to 21 min."]}}